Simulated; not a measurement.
{"formula": "Cu4O(PO4)2", "space_group": "P-1", "property": "magnetic ground state among collinear orders", "method": {"name": "r²SCAN+U (U = 3 eV on Cu)", "program": "dft", "known_error": "It can choose the wrong order, or give one to a crystal that really has none, and on three antiferromagnets of divalent Cu in our tests, r²SCAN with a U made the strongest coupling 1.3 to 1.9 times the measured one. Its competing phases and elements may have used one too. Put on one zero, their energies agreed within 0.13 meV per atom in nine of ten, but about one magnetic run in fifty ended in another state."}, "notes": ["The moments are spins alone, and a site's is that within a sphere whose radius is about 0.4 of its atom's shortest bond.", "A label such as Cu1 counts that element's sites, in the structure's order.", "In our tests on ten oxides and oxychlorides of divalent Cu, the gap in r²SCAN with a U missed measured ones by 0.4 eV on average, and was from 1.0 too narrow to 0.4 too wide."], "caution": "Some of these results are doubtful; see the notes after them.", "structure": {"cell": {"a": 6.261, "b": 7.561, "c": 8.04, "alpha": 99.51, "beta": 112.22, "gamma": 98.36}, "sites": [["Cu", "2i", 0.0862, 0.3798, 0.2387], ["Cu", "2i", 0.151, 0.882, 0.5873], ["Cu", "2i", 0.347, 0.828, 0.0646], ["Cu", "2i", 0.3936, 0.6109, 0.7625], ["P", "2i", 0.1253, 0.2395, 0.8474], ["P", "2i", 0.4983, 0.2839, 0.5779], ["O", "2i", 0.0121, 0.0855, 0.6658], ["O", "2i", 0.0227, 0.774, 0.0382], ["O", "2i", 0.1463, 0.43, 0.8046], ["O", "2i", 0.2054, 0.7772, 0.798], ["O", "2i", 0.2466, 0.2941, 0.4632], ["O", "2i", 0.3502, 0.7194, 0.5356], ["O", "2i", 0.3697, 0.2108, 0.9705], ["O", "2i", 0.3819, 0.5325, 0.2621], ["O", "2i", 0.4966, 0.8775, 0.3294]], "relaxed_in": "r²SCAN+U (U = 3 eV on Cu)", "starting_structure": "a measured one from the Crystallography Open Database"}, "values": {"magnetic_order": "antiferromagnetic", "kind_of_order_is_decided_in_this_method": true, "net_moment_μB_per_formula_unit": 0.0, "site_moments_μB": {"Cu1": [0.72, -0.72], "Cu2": [0.74, -0.74], "Cu3": [0.71, -0.71], "Cu4": [0.71, -0.71], "O1": [0.07, -0.07], "O2": [0.05, -0.05], "O3": [0.03, -0.03], "O4": [0.21, -0.21], "O5": [0.04, -0.04], "O7": [0.06, -0.06], "O9": [0.05, -0.05]}, "list_of_orders": [{"order": "the ground state's order (spins opposed in none of the Cu2–Cu2 pairs at 2.92 Å, all of the Cu2–Cu4 pairs at 2.95 Å, all of the Cu2–Cu3 pairs at 3.42 Å, all at 3.64 Å and none of the Cu1–Cu4 pairs at 3.86 Å)", "energy_meV_per_magnetic_atom": -11.5}, {"order": "spins opposed in none of the Cu2–Cu2 pairs at 2.92 Å, all of the Cu2–Cu4 pairs at 2.95 Å, none of the Cu2–Cu3 pairs at 3.42 Å, all at 3.64 Å and none of the Cu1–Cu4 pairs at 3.86 Å", "energy_meV_per_magnetic_atom": -11.3}, {"order": "spins opposed in all of the Cu2–Cu2 pairs at 2.92 Å, all of the Cu2–Cu4 pairs at 2.95 Å, none of the Cu2–Cu3 pairs at 3.42 Å, all at 3.64 Å and none of the Cu1–Cu4 pairs at 3.86 Å", "energy_meV_per_magnetic_atom": -10.9}, {"order": "parallel spins", "energy_meV_per_magnetic_atom": 0}]}, "ground_state": {"method": "r²SCAN+U", "program": "dft", "energy_above_hull_meV_per_atom": 6}, "notes_on_the_results": {"notes": ["By their coarse meshes of k-points, the list's energies can be several meV off.", "Spins are parallel out to 2.92 Å, and opposed in all of the Cu2–Cu4 pairs at 2.96 Å and in none of the Cu1–Cu4 pairs at 3.01 Å. The pairs that O bridges at over 140° are Cu–O–Cu at 3.67 Å (145°), all opposed.", "This is the lowest state found from 52 collinear starts. The list's distances and energies, per Cu, are from rougher runs with fewer k-points, on the structure relaxed from parallel spins. With the two compared states relaxed and with the full k-points, this state lies 12.6 meV per Cu below parallel spins. The list leaves out further states, from −10.7 up.", "The electrons with a U may settle in several states, and this is the lowest that a search found in this cell."]}}